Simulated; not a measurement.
{"formula": "RbNbMoO6", "space_group": "P3", "property": "spin–orbit splittings at the band edges", "method": {"name": "r²SCAN with spin–orbit coupling", "program": "dft", "known_error": "In our tests on 11 semiconductors with no atom heavier than tellurium, r²SCAN's split-off energies were typically 5% under the measured ones (in Carrier and Wei, arXiv:cond-mat/0403409), while its gaps are usually too narrow, and its spin splittings have had only one test against measurement (Sakano et al., arXiv:1205.3005)."}, "notes": ["The bands, and so the gap, were made self-consistent with spin–orbit coupling, with no atom moved.", "Coordinates of k are in the reciprocal axes of the conventional cell.", "The remaining notes are on the crystal's structure and ground state.", "In a wide-gap oxide of Ti, V, Nb, Ta, Mo or W, the gap in r²SCAN is typically 0 to 15% below the measured edge of absorption, by our tests."], "values": {"r²SCAN_gap_without_the_coupling_eV": 3.59, "r²SCAN_gap_with_the_coupling_eV": 3.55, "valence_top_at": "near k = (0, 0.03, 0.01)", "conduction_bottom_at": "near k = (0.33, 0.33, 0.17)", "valence_spin_splitting_meV": 2, "valence_spin_splitting_coefficient_α_eV_Å": "under 0.05", "conduction_spin_splitting_meV": 45}, "structure": {"cell": {"a": 5.289, "c": 6.197}, "sites": [["Rb", "1a", 0, 0, 0], ["Nb", "1b", "1/3", "2/3", 0.4475], ["Mo", "1c", "2/3", "1/3", 0.5379], ["O", "3d", 0.4019, 0.0041, 0.6743], ["O", "3d", 0.4073, 0.3917, 0.317]], "relaxed_in": "r²SCAN", "starting_structure": "a calculated one from the Alexandria database"}, "ground_state": {"method": "r²SCAN", "program": "dft", "energy_above_hull_meV_per_atom": 47, "magnetic_order": "none"}, "notes_on_the_results": {"notes": ["Without the coupling, the valence edge at Γ has three levels within 229 meV. With it, the second pair of levels there lies 210 meV lower than the first, and the third 252 meV lower. The closest fit to one threefold level has a split-off energy of 57 meV. That doesn't count as a value, since unrelated levels can fit an energy so far under their spread by chance.", "Without the coupling, the conduction edge isn't a threefold level that lies clear of the other bands, so it gets no split-off energy.", "Spins at the valence edge: the band's two branches lie 2.1 meV apart. The edge lies 0.041 Å⁻¹ from Γ, where time reversal makes them meet, and under 1 meV higher than the band there. Near Γ they have no splitting that is linear in k, or one with a coefficient under 0.05 eV Å. The fit gives about 0.027, which is too small to be resolved here.", "Spins at the conduction edge: the band's two branches lie 45 meV apart, with their spins along [0 0 1]. The edge is a valley away from the k-points at which time reversal makes them meet, so it has no linear coefficient. Of such points the band comes nearest to the edge at M, 26 meV higher, near which its branches part by 2αk, with α of 0.14 eV Å roughly along [3 −1 0] and next to nothing across it."]}, "run_times": {"this_property": ["r²SCAN+SOC single point with band energies (9 atoms, 72 k-points, with a search for the band edges over many further k-points): 13 s on 16 vCPUs (Intel Xeon)."]}}